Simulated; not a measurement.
{"capacitor": "A film of tetragonal (P4mm) BaTiO₃ (001), 17 cation planes thick, ending in BaO, at the polar bulk's lattice, between Pt(001) electrodes, with Sr in place of all the outermost cations at the top face", "model": "It's a periodic stack at 0 K, which starts as one domain with abrupt, coherent interfaces, though the search may move their outermost anions. One slab of the electrode joins the film's top to the next image's bottom, which shorts the capacitor. The cell's area is 15.7 Å², each plane has 1 of the film's cations, and the electrodes are strained onto it. All but three planes at each face of the film move sideways as one, so in its middle the octahedra can't tilt, nor the film polarise in its plane. Each electrode is centred on the fourfold axis of a simple perovskite's cell, and the stack is held to whatever symmetry it has.", "method": "Plane-wave PAW DFT in VASP 6.6.1 at 520 eV, with 6 irreducible k-points, Gaussian smearing of 0.15 eV and no spin. For each face the learned potential PET-MAD proposed structures, from the registries that keep a simple perovskite's fourfold axis, at one orientation of the electrode. Where it found several low ones, they were ranked by three DFT steps each, in a film of 9 cation planes whose middle was held as in the bulk. The whole stack's atoms and its third cell vector were then relaxed in r²SCAN+rVV10, with PET-MAD proposing the steps. Every other method is a single point on that structure. A barrier is the distance from the Fermi level to the film's band edge, extrapolated to its outermost cations along the straight line of the electrostatic potential at its middle's atoms, whose slope is the field. In a polar (001) fluorite that line is fitted with a tail from each face, which falls to 31% a plane, so its field is the one that the middle would have without the faces' distortions. r²SCAN+rVV10's edges are those of a crystal that repeats the film's middle, on a Γ-centred mesh and without spin–orbit coupling. Each other method's edges are those, moved by its difference from r²SCAN+rVV10 in the bulk. r²SCAN+rVV10, PBEsol, LDA and RPBE, whose gaps are too small, are each self-consistent in the whole stack, as is TASK, whose gap is wider. The values with HSE06's edges keep r²SCAN+rVV10's potential and Fermi level in the stack. The polarisation is the Berry phase of the crystal that repeats the middle, and the displacement field adds the electrons' response to the film's field, by PBEsol's optical permittivity. A layer's offset is null where it lacks a fifth or more of the bulk's anions. A contact is a pair within 1.2 times the sum of its covalent radii, and isn't a bond where anions lie between two metals.", "known_errors": "These ideal interfaces miss our marks against measured ones, which are rough, oxidised and full of defects. Our 52 barriers with HSE06's edges are a mean of 0.6 eV (28%) off, counting three that we couldn't calculate as wholly wrong, and their changes between electrodes 0.47 eV (94%), with 71% of signs right. In GaN the Fermi level always came out too near the valence band, by up to 1.2 eV. In our own tests, HSE06 in the whole stack differed from its edges alone by a mean of 0.15 eV, and by up to 0.7 (25%). An electrode twice as thick moved two stacks' barriers by up to 0.07 eV (3%), and Quantum ESPRESSO matched VASP's PBEsol barriers to a mean of 0.01 eV (under 1%). The barriers' changes on switching also miss our mark. Eight are a mean of 0.7 eV (130%) from measured ones, which is worse than guessing no change. SrRuO₃'s screening length on BaTiO₃ is 2.1 and 3.4 times two measured ones. An electrode twice as thick moved two stacks' changes by 0.05 eV (14 and 10%). The four built-in voltages that we checked against measurements were a mean of 1.3 V (about 190%) off, and two had the wrong sign. These energies have no measured values to be checked against. Faces of nearly the same energy can have very different barriers, and the search can miss a lower one. Between HfO₂, Hf₀.₅Zr₀.₅O₂ and ZrO₂ on one electrode, beyond the usual shift between those films, 30% of the barriers differed by over 0.25 eV (14% of their mean), and the worst by 2.5 eV, which can reverse the change on switching. So such a difference may come from the face that was found, and not from the film or electrode.", "numerical_checks": {"polarised_upwards": "The relaxation took 5 DFT points, and left a largest force of 0.020 eV/Å. A single point with spin ended with no moment over 0.05 µB. A finer k-mesh moves PBEsol's barriers by up to 0.049 eV (2.7% of its gap), and the voltage across the film from -0.125 to -0.078 V (by 38%).", "polarised_downwards": "The relaxation took 6 DFT points, and left a largest force of 0.021 eV/Å. A single point with spin ended with no moment over 0.05 µB. A finer k-mesh moves PBEsol's barriers by up to 0.045 eV (2.5% of its gap), and the voltage across the film from -0.229 to -0.269 V (by 18%)."}, "the_film's_bulk": {"lattice": "stress-free", "atoms_in_its_cell": 5, "that_cell's_r²SCAN+rVV10_edges_A": [3.965, 3.965, 4.061], "angles_deg": [90.0, 90.0, 90.0], "gaps_eV": {"r²SCAN+rVV10": 2.23, "PBEsol": 1.83, "LDA": 1.78, "RPBE": 1.91, "TASK": 2.62, "HSE06": 3.33}, "the_polar_phase's_r²SCAN+rVV10_polarisation_across_the_film_uC_per_cm2": 34.4, "its_PBEsol_optical_permittivity": 5.65}, "the_electrodes": {"crystal": "fcc Pt", "face": "Pt(001)", "r²SCAN+rVV10_bulk_a_b_c_A": [3.935, 3.935, 3.935], "principal_strains_to_fit_the_film_percent": [0.8, 0.8], "atomic_planes": 5, "atoms_in_its_first_plane": {"Pt": 2}}, "on_switching": {"about": "Each electrode keeps one registry in both polarities, but its bonding can change. The effective screening length is ε₀ times the barrier's change over the displacement field's, and is negative where that bonding outweighs the imperfect screening.", "the_bottom_electrode": {"electron_barrier_with_the_polarisation_pointing_away_less_towards_it_eV": {"r²SCAN+rVV10": -0.48, "PBEsol": -0.42, "LDA": -0.37, "RPBE": -0.42, "TASK": -0.55, "the_methods_agree_in_sign": "yes", "PBEsol_on_a_finer_k-mesh": -0.46}, "r²SCAN+rVV10_effective_screening_length_A": -0.06}, "the_top_electrode": {"electron_barrier_with_the_polarisation_pointing_away_less_towards_it_eV": {"r²SCAN+rVV10": 0.32, "PBEsol": 0.32, "LDA": 0.36, "RPBE": 0.32, "TASK": 0.34, "the_methods_agree_in_sign": "yes", "PBEsol_on_a_finer_k-mesh": 0.27}, "r²SCAN+rVV10_effective_screening_length_A": 0.04}, "built-in_voltage_as_the_top's_electron_barrier_less_the_bottom's_interpolated_to_no_displacement_field_V": {"r²SCAN+rVV10": -0.19, "PBEsol": -0.17, "LDA": -0.17, "RPBE": -0.17, "TASK": -0.19, "the_methods_agree_in_sign": "yes"}, "mean_of_the_two_electron_barriers_upwards_less_downwards_eV": {"r²SCAN+rVV10": -0.4, "PBEsol": -0.37, "LDA": -0.37, "RPBE": -0.37, "TASK": -0.45, "the_methods_agree_in_sign": "yes"}, "energy_polarised_upwards_less_downwards_J_per_m2": {"r²SCAN+rVV10": 0.41, "PBEsol": 0.37, "LDA": 0.34, "RPBE": 0.51, "the_methods_agree_in_sign": "yes", "PBEsol_on_a_finer_k-mesh": 0.39}, "r²SCAN+rVV10_voltage_on_the_top_electrode_that_would_make_both_equally_stable_to_first_order_V": -0.58}, "what_the_change_does": {"about": "These are against the same capacitor with no change. The changed face was searched afresh, so they include any change in its reconstruction or registry, which can outweigh a small change's own effect.", "without_the_change": "It stays polar, with 111% of the bulk's polarisation across its middle.", "polarised_upwards": {"outcome": "It stays polar, with 98% of the bulk's polarisation across its middle.", "shift_of_the_top's_electron_barrier_eV": {"r²SCAN+rVV10": -0.49, "PBEsol": -0.45, "LDA": -0.45, "RPBE": -0.44, "TASK": -0.52, "the_methods_agree_in_sign": "yes"}}, "polarised_downwards": {"outcome": "It stays polar, with 106% of the bulk's polarisation across its middle.", "shift_of_the_top's_electron_barrier_eV": {"r²SCAN+rVV10": 0.29, "PBEsol": 0.27, "LDA": 0.27, "RPBE": 0.27, "TASK": 0.33, "the_methods_agree_in_sign": "yes"}}}, "polarised_upwards": {"outcome": "It stays polar, with 98% of the bulk's polarisation across its middle.", "between_the_outermost_cation_planes_A": 32.19, "barriers_at_the_bottom_and_top_eV": {"HSE06's edges on r²SCAN+rVV10's line-up": {"for_electrons": [1.07, 0.96], "for_holes": [2.26, 2.37]}, "r²SCAN+rVV10": {"for_electrons": [0.68, 0.57], "for_holes": [1.55, 1.66]}, "PBEsol": {"for_electrons": [0.54, 0.42], "for_holes": [1.28, 1.4]}, "LDA": {"for_electrons": [0.5, 0.33], "for_holes": [1.27, 1.44]}, "RPBE": {"for_electrons": [0.58, 0.46], "for_holes": [1.32, 1.44]}, "TASK": {"for_electrons": [0.84, 0.75], "for_holes": [1.78, 1.87]}, "PBEsol_on_a_finer_k-mesh": {"for_electrons": [0.55, 0.47], "for_holes": [1.28, 1.35]}}, "upward_field_in_the_film_MV_per_cm": {"r²SCAN+rVV10": -0.3, "PBEsol": -0.4, "LDA": -0.5, "RPBE": -0.4, "TASK": -0.3}, "r²SCAN+rVV10_in_the_middle": {"upward_polarisation_of_its_structure_at_no_field_uC_per_cm2": 33.7, "upward_displacement_field_uC_per_cm2": 33.5, "strain_across_the_film_percent": 0.0}, "r²SCAN+rVV10_cation_planes_from_the_bottom": {"height_A": [0.0, 1.97, 3.95, 6.04, 8.01, 10.11, 12.07, 14.17, 16.13, 18.23, 20.19, 22.29, 24.25, 26.36, 28.31, 30.46, 32.19], "cations'_offset_above_their_layer's_anions_A": [0.31, 0.1, 0.14, 0.14, 0.12, 0.14, 0.12, 0.14, 0.12, 0.14, 0.12, 0.14, 0.12, 0.14, 0.13, 0.14, -0.06], "that_offset_in_the_bulk_A": [0.13, 0.14, 0.13, 0.14, 0.13, 0.14, 0.13, 0.14, 0.13, 0.14, 0.13, 0.14, 0.13, 0.14, 0.13, 0.14, 0.13], "states_at_the_Fermi_level_per_eV_and_cation": [0.013, 0.021, 0.0003, 0.0015, 1.1e-05, 0.00012, 7.5e-07, 9.6e-06, 6.2e-08, 4.5e-06, 8e-08, 4.7e-05, 1.3e-06, 0.00072, 6.6e-05, 0.015, 0.027], "cations'_mean_Bader_charge_e": [1.5, 2.27, 1.56, 2.29, 1.56, 2.29, 1.56, 2.29, 1.56, 2.29, 1.56, 2.29, 1.56, 2.29, 1.56, 2.26, 1.58]}, "r²SCAN+rVV10_interfaces": {"bottom": {"outermost_cations_to_the_electrode's_first_plane_A": 2.65, "that_plane's_buckling_A": 0.46, "outermost_non-metals'_heights_beyond_those_cations_A": {"O": [0.31]}, "contacts_from_the_film_to_the_electrode": [{"pair": "O–Pt", "per_nm2": 6.4, "shortest_and_mean_A": [2.11, 2.11]}, {"pair": "Ba–Pt", "per_nm2": 31.8, "shortest_and_mean_A": [2.88, 3.54]}], "Bader_charge_of_the_electrode's_nearer_half_e_per_nm2": -0.1, "outermost_non-metals'_mean_Bader_charges_e": {"O": -1.18}, "search": "PET-MAD relaxed 4 structures, and DFT tried 2. In J/m² over the chosen one, as the mean of both polarities, they had 0.00, 0.37 in r²SCAN+rVV10, roughly, and 0.00, 0.12 on PET-MAD."}, "top": {"outermost_cations_to_the_electrode's_first_plane_A": 2.91, "that_plane's_buckling_A": 0.12, "outermost_non-metals'_heights_beyond_those_cations_A": {"O": [0.06]}, "contacts_from_the_film_to_the_electrode": [{"pair": "Sr–Pt", "per_nm2": 6.4, "shortest_and_mean_A": [2.97, 2.97]}], "Bader_charge_of_the_electrode's_nearer_half_e_per_nm2": -1.63, "outermost_non-metals'_mean_Bader_charges_e": {"O": -1.21}, "search": "PET-MAD relaxed 4 structures, and DFT tried 2. In J/m² over the chosen one, as the mean of both polarities, they had 0.00, 0.45 in r²SCAN+rVV10, roughly, and 0.00, 0.27 on PET-MAD."}}, "r²SCAN+rVV10_structure": {"formula": "Ba8O25Ti8Sr1Pt10", "cell_A": [[3.965, 0.0, 0.0], [0.0, 3.965, 0.0], [0.0, 0.0, 45.533]], "atoms_x_y_z_A": "Pt 1.98 0.00 -4.64; Pt 0.00 1.98 -4.64; Pt 0.00 0.00 -2.88; Pt 1.98 1.98 -2.42; O 1.98 1.98 -0.31; Ba 0.00 0.00 0.00; O 1.98 0.00 1.87; O 0.00 1.98 1.87; Ti 1.98 1.98 1.97; O 1.98 1.98 3.81; Ba 0.00 0.00 3.95; O 1.98 0.00 5.91; O 0.00 1.98 5.91; Ti 1.98 1.98 6.04; O 1.98 1.98 7.88; Ba 0.00 0.00 8.01; O 1.98 0.00 9.97; O 0.00 1.98 9.97; Ti 1.98 1.98 10.11; O 1.98 1.98 11.95; Ba 0.00 0.00 12.07; O 1.98 0.00 14.03; O 0.00 1.98 14.03; Ti 1.98 1.98 14.17; O 1.98 1.98 16.01; Ba 0.00 0.00 16.13; O 1.98 0.00 18.09; O 0.00 1.98 18.09; Ti 1.98 1.98 18.23; O 1.98 1.98 20.07; Ba 0.00 0.00 20.19; O 1.98 0.00 22.15; O 0.00 1.98 22.15; Ti 1.98 1.98 22.29; O 1.98 1.98 24.13; Ba 0.00 0.00 24.25; O 1.98 0.00 26.22; O 0.00 1.98 26.22; Ti 1.98 1.98 26.36; O 1.98 1.98 28.19; Ba 0.00 0.00 28.31; O 1.98 0.00 30.33; O 0.00 1.98 30.33; Ti 1.98 1.98 30.46; Sr 0.00 0.00 32.19; O 1.98 1.98 32.25; Pt 1.98 1.98 35.03; Pt 0.00 0.00 35.15; Pt 1.98 0.00 37.02; Pt 0.00 1.98 37.02; Pt 1.98 1.98 38.94; Pt 0.00 0.00 38.97"}}, "polarised_downwards": {"outcome": "It stays polar, with 106% of the bulk's polarisation across its middle.", "between_the_outermost_cation_planes_A": 32.26, "barriers_at_the_bottom_and_top_eV": {"HSE06's edges on r²SCAN+rVV10's line-up": {"for_electrons": [1.55, 1.28], "for_holes": [1.79, 2.06]}, "r²SCAN+rVV10": {"for_electrons": [1.16, 0.89], "for_holes": [1.07, 1.34]}, "PBEsol": {"for_electrons": [0.96, 0.74], "for_holes": [0.87, 1.09]}, "LDA": {"for_electrons": [0.87, 0.69], "for_holes": [0.91, 1.09]}, "RPBE": {"for_electrons": [1.0, 0.78], "for_holes": [0.91, 1.14]}, "TASK": {"for_electrons": [1.39, 1.09], "for_holes": [1.23, 1.54]}, "PBEsol_on_a_finer_k-mesh": {"for_electrons": [1.01, 0.74], "for_holes": [0.82, 1.09]}}, "upward_field_in_the_film_MV_per_cm": {"r²SCAN+rVV10": -0.8, "PBEsol": -0.7, "LDA": -0.6, "RPBE": -0.7, "TASK": -0.9}, "r²SCAN+rVV10_in_the_middle": {"upward_polarisation_of_its_structure_at_no_field_uC_per_cm2": -36.6, "upward_displacement_field_uC_per_cm2": -37.0, "strain_across_the_film_percent": 0.2}, "r²SCAN+rVV10_cation_planes_from_the_bottom": {"height_A": [0.0, 1.96, 4.09, 6.06, 8.17, 10.14, 12.24, 14.21, 16.31, 18.28, 20.38, 22.35, 24.45, 26.42, 28.5, 30.52, 32.26], "cations'_offset_above_their_layer's_anions_A": [-0.17, -0.14, -0.15, -0.15, -0.14, -0.15, -0.14, -0.15, -0.14, -0.15, -0.14, -0.15, -0.14, -0.15, -0.17, -0.11, -0.38], "that_offset_in_the_bulk_A": [-0.13, -0.14, -0.13, -0.14, -0.13, -0.14, -0.13, -0.14, -0.13, -0.14, -0.13, -0.14, -0.13, -0.14, -0.13, -0.14, -0.13], "states_at_the_Fermi_level_per_eV_and_cation": [0.018, 0.0064, 0.00013, 0.00038, 1.5e-06, 2.5e-05, 4.5e-08, 2.9e-06, 6.7e-08, 9.9e-06, 9.2e-07, 0.00013, 1.6e-05, 0.0018, 0.00034, 0.028, 0.013], "cations'_mean_Bader_charge_e": [1.54, 2.27, 1.57, 2.28, 1.56, 2.28, 1.56, 2.28, 1.56, 2.28, 1.56, 2.28, 1.56, 2.28, 1.56, 2.28, 1.56]}, "r²SCAN+rVV10_interfaces": {"bottom": {"outermost_cations_to_the_electrode's_first_plane_A": 3.15, "that_plane's_buckling_A": 0.03, "outermost_non-metals'_heights_beyond_those_cations_A": {"O": [-0.17]}, "contacts_from_the_film_to_the_electrode": [{"pair": "Ba–Pt", "per_nm2": 31.8, "shortest_and_mean_A": [3.17, 4.0]}], "Bader_charge_of_the_electrode's_nearer_half_e_per_nm2": -1.71, "outermost_non-metals'_mean_Bader_charges_e": {"O": -1.23}, "search": "PET-MAD relaxed 4 structures, and DFT tried 2. In J/m² over the chosen one, as the mean of both polarities, they had 0.00, 0.37 in r²SCAN+rVV10, roughly, and 0.00, 0.12 on PET-MAD."}, "top": {"outermost_cations_to_the_electrode's_first_plane_A": 2.65, "that_plane's_buckling_A": 0.42, "outermost_non-metals'_heights_beyond_those_cations_A": {"O": [0.38]}, "contacts_from_the_film_to_the_electrode": [{"pair": "O–Pt", "per_nm2": 6.4, "shortest_and_mean_A": [2.06, 2.06]}, {"pair": "Sr–Pt", "per_nm2": 31.8, "shortest_and_mean_A": [2.86, 3.55]}], "Bader_charge_of_the_electrode's_nearer_half_e_per_nm2": -0.12, "outermost_non-metals'_mean_Bader_charges_e": {"O": -1.18}, "search": "PET-MAD relaxed 4 structures, and DFT tried 2. In J/m² over the chosen one, as the mean of both polarities, they had 0.00, 0.45 in r²SCAN+rVV10, roughly, and 0.00, 0.27 on PET-MAD."}}, "r²SCAN+rVV10_structure": {"formula": "Sr1O25Ti8Ba8Pt10", "cell_A": [[3.965, 0.0, 0.0], [0.0, 3.965, 0.0], [0.0, 0.0, 45.832]], "atoms_x_y_z_A": "Pt 0.00 0.00 -7.02; Pt 1.98 1.98 -6.98; Pt 1.98 0.00 -5.06; Pt 0.00 1.98 -5.06; Pt 0.00 0.00 -3.17; Pt 1.98 1.98 -3.13; Ba 0.00 0.00 0.00; O 1.98 1.98 0.17; Ti 1.98 1.98 1.96; O 1.98 0.00 2.11; O 0.00 1.98 2.11; Ba 0.00 0.00 4.09; O 1.98 1.98 4.24; Ti 1.98 1.98 6.06; O 1.98 0.00 6.21; O 0.00 1.98 6.21; Ba 0.00 0.00 8.17; O 1.98 1.98 8.31; Ti 1.98 1.98 10.14; O 1.98 0.00 10.29; O 0.00 1.98 10.29; Ba 0.00 0.00 12.24; O 1.98 1.98 12.38; Ti 1.98 1.98 14.21; O 1.98 0.00 14.36; O 0.00 1.98 14.36; Ba 0.00 0.00 16.31; O 1.98 1.98 16.45; Ti 1.98 1.98 18.28; O 1.98 0.00 18.43; O 0.00 1.98 18.43; Ba 0.00 0.00 20.38; O 1.98 1.98 20.52; Ti 1.98 1.98 22.35; O 1.98 0.00 22.50; O 0.00 1.98 22.50; Ba 0.00 0.00 24.45; O 1.98 1.98 24.59; Ti 1.98 1.98 26.42; O 1.98 0.00 26.57; O 0.00 1.98 26.57; Ba 0.00 0.00 28.50; O 1.98 1.98 28.67; Ti 1.98 1.98 30.52; O 1.98 0.00 30.63; O 0.00 1.98 30.63; Sr 0.00 0.00 32.26; O 1.98 1.98 32.64; Pt 1.98 1.98 34.70; Pt 0.00 0.00 35.13; Pt 1.98 0.00 36.90; Pt 0.00 1.98 36.90"}}, "run_times": ["r²SCAN+rVV10 relaxation of the film's bulk crystal in VASP (5 atoms): 494 s on 32 vCPUs (AMD EPYC).", "r²SCAN+rVV10, PBEsol, LDA, RPBE, TASK band edges of the film's bulk crystal in VASP (5 atoms): 51 s on 32 vCPUs (AMD EPYC).", "HSE06 band edges of the film's bulk crystal in VASP (5 atoms): 881 s on 32 vCPUs (AMD EPYC).", "r²SCAN+rVV10 Berry phases and PBEsol optical permittivity of the film's bulk crystal in VASP (5 atoms): 1,003 s on 32 vCPUs (AMD EPYC).", "r²SCAN+rVV10 relaxation of an electrode's bulk crystal in VASP (4 atoms): 309 s on 16 vCPUs (AMD EPYC).", "search for an interface's structure with the learned potential PET-MAD, 4 runs (27 atoms): 28 to 34 s each on 8 vCPUs (AMD EPYC, Intel Xeon).", "first relaxation of a capacitor with the learned potential PET-MAD, 7 runs (32 to 52 atoms): 9 to 18 s each on 8 vCPUs (AMD EPYC, Intel Xeon).", "r²SCAN+rVV10 relaxation of a capacitor in VASP, with steps from PET-MAD, 7 runs (32 to 52 atoms): 360 to 2,505 s each on 32 vCPUs (AMD EPYC, Intel Xeon).", "r²SCAN+rVV10 single point of a capacitor in VASP, with Bader charges by critic2, 3 runs (52 atoms): 282 to 397 s each on 32 vCPUs (AMD EPYC).", "PBEsol, LDA, RPBE single points of a capacitor in VASP, 3 runs (52 atoms): 304 to 322 s each on 32 vCPUs (AMD EPYC, Intel Xeon).", "PBEsol single point of a capacitor in VASP, 3 runs (52 atoms): 285 to 300 s each on 32 vCPUs (AMD EPYC, Intel Xeon).", "r²SCAN+rVV10 single point of a capacitor with spin in VASP, 3 runs (52 atoms): 731 to 1,122 s each on 32 vCPUs (AMD EPYC, Intel Xeon).", "TASK single point of a capacitor in VASP, 3 runs (52 atoms): 307 to 388 s each on 32 vCPUs (AMD EPYC, Intel Xeon).", "r²SCAN+rVV10 band edges and Berry phase of a crystal that repeats the film's middle in VASP, 3 runs (5 atoms): 88 to 103 s each on 32 vCPUs (Intel Xeon)."]}